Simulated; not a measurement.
{"formula": "PbThI6", "space_group": "P-31c", "property": "lattice thermal conductivity", "of": {"temperature_K": 600}, "method": {"name": "the phonons' Boltzmann equation with three-phonon, four-phonon and isotope scattering, and wave-like tunnelling between branches, on forces from r²SCAN+rVV10", "program": "The DFT code, phono3py 4.13 and FourPhonon 1.3, with our own scripts for the force constants", "known_error": "In our tests near 300 K, some in PBEsol, crystals that were too anharmonic for this method or had imaginary modes came out at 0.3 to 4 times the measured value."}, "notes": ["The crystal is taken as perfectly ordered, and any mixing of its elements on one kind of site, as in a solid solution, would usually lower the conductivity, and greatly if their masses differ widely.", "Wavevectors q are in the reciprocal axes of the conventional cell.", "The vibrations are calculated without spin–orbit coupling, which can shift them with such heavy atoms.", "The remaining notes are on the crystal's structure and ground state.", "A real form can lie above another if it is made at high pressure or temperature. DFT can also misrank two forms, as r²SCAN puts rutile above anatase, and hcp Co above bcc.", "Without spin–orbit coupling, the gap in r²SCAN+rVV10 of a halide of Tl or Pb is typically about 10% too narrow.", "With spin–orbit coupling a gap in r²SCAN+rVV10 is usually too narrow, so it needn't be nearer the real one than the gap without."], "caution": "Some of these results are doubtful; see the notes after them.", "values": {"conductivity_W_per_m_K": null}, "structure": {"cell": {"a": 7.624, "c": 14.1}, "sites": [["Pb", "2b", 0, 0, 0], ["Th", "2c", "1/3", "2/3", 0.25], ["I", "12i", -0.0087, 0.3456, 0.1267]], "relaxed_in": "r²SCAN+rVV10", "starting_structure": "a calculated one from the Materials Project"}, "ground_state": {"method": "r²SCAN+rVV10", "program": "dft", "energy_above_hull_meV_per_atom": 49, "magnetic_order": "none"}, "notes_on_the_results": {"notes": ["The conductivity isn't settled, since in displacements as large as thermal motion's at 600 K the cubic forces are 35.7% of the harmonic ones, and we trust force constants of the lattice at rest only up to 30%. The fitted force constants give no imaginary phonon.", "Its phonons' widths are on average 16.0% of their frequencies, counting none as over 100%, where we trust this perturbation theory only up to 8%. Without four-phonon scattering, whose calculated rates are unsure once they are so high, the mean width would be 8.4%. The solution itself came to 0.23 W/(m K), as a mean over directions. That and the figures below may be far off, and count as no values. In our tests, crystals that were too anharmonic mostly came out at 0.4 to 0.9 times their measured conductivities, but CuI at 4 times. The force constants were fitted to the forces in 84 randomly displaced supercells, with Born charges found by perturbation theory with r²SCAN.", "By direction, the solution came to 0.21 W/(m K) in the plane of a and b, and 0.27 along c.", "The heat capacity is 0.93 MJ/(m³ K). In displacements as large as classical thermal motion's, the cubic forces are 36% of the harmonic ones. The strongest bonds set that figure, which says little of a loosely held atom. Over all the modes, most of which carry little heat, the phonons' widths are on average 16.0% of their frequencies, and would be 8.4% without four-phonon scattering. Four-phonon collisions make 29% of the scattering of those that carry the heat.", "Half of the heat is carried by phonons below 16 cm⁻¹, and nine tenths below 106, in a spectrum that reaches 162 and whose widest gap runs from 55 to 64. Half is carried by free paths of over 4.4 nm, in modes that hold 0.96% of the heat capacity. Half is carried by phonons that are faster than 1.0 km/s, and half by those that live longer than 4.2 ps. These medians follow whichever modes still carry the heat, so more scattering can raise them.", "By frequency, in steps of 20 cm⁻¹ from zero, the shares of the heat are 60, 21, 3, 3, 2, 5 and 3%, with 4% above 140. By branch, counted from the lowest at each wavevector, the first 6 carry 21, 21, 20, 4, 3 and 2%, and the other 42 together 29%.", "These are the 8 modes with the largest shares of the heat on this mesh of 405 wavevectors, each with its number of equivalent wavevectors, its frequency, speed and lifetime, and their joint share: branch 3 at q = (1/9, 0, 0), ×6, 12 cm⁻¹, 2.1 km/s, 10 ps, 7.4%; branch 2 at q = (1/9, 0, 1/5), ×12, 9 cm⁻¹, 1.4 km/s, 10 ps, 5.2%; branch 3 at q = (1/9, 0, 1/5), ×12, 16 cm⁻¹, 1.9 km/s, 5.1 ps, 5.0%; branch 1 at q = (1/9, 0, 1/5), ×12, 8 cm⁻¹, 1.1 km/s, 14 ps, 4.5%; branch 2 at q = (1/9, 0, 0), ×6, 8 cm⁻¹, 1.4 km/s, 13 ps, 3.9%; branch 1 at q = (1/9, 0, 0), ×6, 6 cm⁻¹, 1.0 km/s, 21 ps, 3.7%; branch 3 at q = (0, 0, 1/5), ×2, 10 cm⁻¹, 2.1 km/s, 13 ps, 3.0%; branch 1 at q = (1/9, 0, 2/5), ×12, 12 cm⁻¹, 1.0 km/s, 7.4 ps, 1.7%. The modes nearest Γ also stand for the longer waves that the mesh misses, so their shares, and those of the lowest frequencies, depend on the mesh. The four-phonon rates are sampled at random, so the lifetime and share of a mode that is scattered mostly that way can be far off.", "It would be 21% higher without four-phonon scattering, the same with one isotope of each element, and the same by relaxation times. Tunnelling between modes gives 57% of it, or 0.13 W/(m K), which is left out of the shares of the heat above. Our own correction for the longest sound waves, which phono3py's mesh samples poorly, gives 6% of the conductivity. In grains of 100 nm, whose walls scatter every phonon, it is 0.22 W/(m K), or 96% as much. That includes 0.13 W/(m K) of tunnelling, which was calculated again with the walls' scattering added to the modes' widths. Of the heat in those grains, tunnelling aside, half is carried below 17 cm⁻¹ and nine tenths below 109, and the lowest three branches carry 60%. With tunnelling, the conductivity within such a grain is 0.21 W/(m K) along a, 0.21 along b and 0.26 along c. Tunnelling isn't calculated again for the mean values without four-phonon scattering and with one isotope of each element, but is held at 0.13 W/(m K).", "By the fitted force constants, the lowest optical mode at Γ is 23 cm⁻¹, with 78% of its kinetic energy on I and 22% on Pb; and the lowest mode of the waves that double the cell, at A, is 15 cm⁻¹, moving the atoms mostly perpendicular to c, with 68% of its kinetic energy on I, 16% on Th and 16% on Pb. Under 40 cm⁻¹ the fit can be off by tens of cm⁻¹, and can hide a weak instability. A mode can be low because its atoms are heavy, so these shares needn't show which atom is held most loosely.", "At 600 K its phonons are strongly damped. Heat then also shifts their frequencies, which is left out, and can change the value by a third or more.", "A separate calculation of its harmonic spectrum, by frozen waves, found no imaginary mode at its own wavevectors.", "The remaining notes are on the crystal's structure and ground state.", "The crystal lies 49 meV per atom above another structure of this formula, one from our own calculations in space group P2_1/m."]}, "run_times": {"this_property": ["Drawing of randomly displaced supercells: 1 s on 4 vCPUs (AMD EPYC).", "r²SCAN+rVV10 single point, 86 runs: from 7 s (48 atoms, 2 k-points) to 46 s (80 atoms, 4 k-points) on 16 vCPUs (AMD EPYC), summing to 28 min.", "r²SCAN+rVV10 single point, 2 runs (48 atoms, 1 k-point): 25 to 26 s each on 4 vCPUs (AMD EPYC).", "r²SCAN DFPT permittivity and Born charges with their ground state (16 atoms, 32 k-points, further k-points of its own for the field's response): 46 s on 16 vCPUs (AMD EPYC).", "phono3py and FourPhonon, phonon Boltzmann transport with three-phonon scattering and randomly sampled four-phonon processes, after a fit of force constants to given forces (16 atoms, 405 three-phonon q-points): 2.8 min on 16 vCPUs (AMD EPYC).", "Together these used 8.4 vCPU-hours."]}}